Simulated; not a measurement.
{"formula": "CsKSeS", "space_group": "P3m1", "property": "refractive index and optical absorption", "method": {"name": "r²SCAN+rVV10 by independent particles, moved to HSE06's gap, without excitons, local fields, phonons or spin–orbit coupling", "program": "dft", "known_error": "In our tests on 54 crystals with direct gaps over 1.2 eV, it missed the refractive index measured below the gap by 3% on average, while Abbe numbers were about a quarter too high, and absorption near the edge was often only half the measured."}, "notes": ["Local fields, which are strong in a molecule or a molecular ion, would lower the index most along its bonds, and can halve the birefringence.", "The onsets share the error of HSE06's gap. In our tests on 150 semiconductors to which it gave 1 to 4 eV, HSE06 missed the measured gap by 0.3 eV on average, and was up to about 1 eV too narrow in ionic ones.", "The remaining notes are on the crystal's structure and ground state.", "The gap in r²SCAN+rVV10 is typically 20 to 30% too narrow, by our tests."], "caution": "Some of these results are doubtful; see the notes after them.", "structure": {"cell": {"a": 5.229, "c": 6.238}, "sites": [["Cs", "1a", 0, 0, 0], ["K", "1b", "1/3", "2/3", 0.4724], ["Se", "1c", "2/3", "1/3", 0.6684], ["S", "1c", "2/3", "1/3", 0.3032]], "relaxed_in": "r²SCAN+rVV10", "starting_structure": "a calculated one from the Alexandria database"}, "values": {"refractive_index_at_long_wavelengths": 1.85, "electronic_permittivity": 3.41, "refractive_index_at_589_nm": 1.92, "refractive_index_at_589_nm_by_polarisation": {"across c": 1.82, "along c": 2.1}, "birefringence_at_long_wavelengths": 0.252, "birefringence_at_589_nm": 0.284, "abbe_number": null, "onset_of_direct_absorption_at_1_per_μm_eV": 2.59, "onset_above_band_gap_eV": 0.42, "onset_of_direct_absorption_at_10_per_μm_eV": 4.1, "direct_absorption_at_589_nm_per_μm": 0, "efficiency_of_an_ideal_solar_cell_0.5_μm_thick_by_direct_absorption_percent": 8.1}, "ground_state": {"method": "r²SCAN+rVV10", "program": "dft", "energy_above_hull_meV_per_atom": 30, "magnetic_order": "none"}, "notes_on_the_results": {"notes": ["Every transition is moved up by 0.75 eV, which makes the least direct gap 2.38 eV, as in HSE06. The band gap in HSE06 is 2.17 eV, and without phonons nothing is absorbed between the two.", "The transition across r²SCAN+rVV10's least direct gap, at A, is weak: its Kane energy 2|p|²/m is 0.22 eV, as a mean over polarisations (0.34 across c and 0.00 along c). That is summed over the 2 transitions within about 0.03 eV of the lowest. The first transition at that point whose mean Kane energy is 1 eV or more lies 2.81 eV higher.", "Some polarisation reaches 1 per μm at 2.43 eV, and each has done so by 3.05 eV. But they don't all reach it at once until 3.26 eV. By axis, it is first reached at 2.43 eV across c and 3.04 eV along c.", "Up to 9 eV, the mean ε₂, smoothed by 0.1 eV, has peaks of 1.0 at 4.2 eV, 4.9 at 5.9 eV and 6.0 at 6.8 eV.", "The mean index rises by 0.0569 from 656 to 486 nm, for an Abbe number of 16.1, which doesn't count, since the crystal absorbs at or near those wavelengths.", "Sunlight (AM1.5G) offers 11.2 mA/cm² above the band gap of 2.17 eV, of which a film 500 nm thick on a mirror, with no reflection at its front, absorbs 4.8 by direct transitions. With only the radiative loss of a perfect absorber with that gap, a film's efficiency would be 8.1%.", "Spin–orbit coupling, which is left out, narrows the band gap by 0.07 eV, and may move the onsets by as much."]}, "run_times": {"this_property": ["HSE06 single point with band energies (4 atoms, 5×5×5 k-mesh, bands at 6 k-points): 13 s on 16 vCPUs (AMD EPYC).", "r²SCAN+rVV10 single point with independent-particle optics (4 atoms, 135 k-points, 46 bands, k·p interpolation between the k-points): 25 s on 4 vCPUs (Intel Xeon).", "r²SCAN+rVV10 single point with independent-particle optics (4 atoms, 135 k-points, 1 k-point for the optics, 10 empty bands): 12 s on 4 vCPUs (AMD EPYC).", "Together these used 5.9 vCPU-minutes."]}}